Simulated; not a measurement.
{"formula": "Sr2Pt3InGe4", "space_group": "P-4m2", "property": "optical response and colour of a metal", "method": {"name": "r²SCAN", "program": "dft", "known_error": "In our tests on 21 metals, its reflectance near 633 nm missed the measured one by 4 percentage points in the median, but by 19 to 28 in copper, TiN and AuAl₂, and in an earlier test by 38 in VN."}, "notes": ["The spectrum is that of independent particles, without local fields or spin–orbit coupling. The free electrons' damping isn't calculated, but taken as 0.1 eV. The transitions between bands are smeared by 0.1 eV, and their lifetimes, which would smooth peaks and dips, are left out.", "A reflectance is a flat surface's at normal incidence, and the colour is that of its mirror reflection in daylight. They and ε are means over polarisations. The film is free-standing and has that mean ε, and the sunlight is AM1.5G. The sphere is far smaller than the wavelength, and a value for a range is a mean over photon energy. The dip is the lowest clear local minimum from 390 to 750 nm, and its place is only rough.", "The lowest plasmon is taken as the first energy at which ε₁ rises through zero with an ε₂ under 2, or under 5 if that zero is sharp. The strongest peak of energy loss can lie far higher. Over 8 eV ε₁ often grazes zero, so the plasmon can be many eV wide, and another zero could have counted. Its energy hasn't been tested against measurement."], "structure": {"cell": {"a": 4.401, "c": 10.608}, "sites": [["Sr", "2g", 0, 0.5, 0.2586], ["Pt", "1a", 0, 0, 0], ["Pt", "2g", 0, 0.5, 0.6156], ["In", "1b", 0.5, 0.5, 0], ["Ge", "1c", 0.5, 0.5, 0.5], ["Ge", "1d", 0, 0, 0.5], ["Ge", "2g", 0, 0.5, 0.8508]], "relaxed_in": "r²SCAN", "starting_structure": "a calculated one from the Alexandria database"}, "values": {"unscreened_plasma_energy_of_free_electrons_eV": 4.82, "least_unscreened_plasma_energy_over_polarisations_eV": 3.79, "polarisation_of_plasmon_and_onset": "across c", "lowest_plasmon_eV": 13.49, "interband_onset_eV": null, "reflectance_percent": {"450 nm": 47, "550 nm": 49, "633 nm": 48, "650 nm": 50}, "permittivity_at_633_nm": {"ε1": -2.0, "ε2": 12}, "dip_in_reflectance": {"wavelength_nm": 600, "reflectance_percent": 45}, "interband_ε2": {"0.5 eV": 56, "0.75 eV": 36, "1 eV": 24, "1.25 eV": 16, "1.5 eV": 17, "2 eV": 11, "3 eV": 8.6, "5 eV": 7.4}, "plasmonic_quality_−ε1/ε2_at_633_nm": 0.17, "colour_CIELAB": {"L*": 75, "a*": -3, "b*": 1, "C*": 3}, "sunlight_absorbed_by_an_opaque_piece_percent": 42, "daylight_through_a_10_nm_film_percent": 32, "width_of_hyperbolic_range_eV": 0.0, "absorption_of_a_small_sphere_in_water_um2_per_um3": {"400 to 700 nm": 22, "700 to 1350 nm": 7.2}, "mean_interband_ε2_from_800_to_2500_nm": 27}, "ground_state": {"method": "r²SCAN", "program": "dft", "energy_above_hull_meV_per_atom": 36, "magnetic_order": "none"}, "notes_on_the_results": {"notes": ["The free electrons' plasma energy is 4.82 eV (5.3 across c and 3.8 along c). The plasmon is given for light polarised across c, where the crystal conducts best. That polarisation's ε₁ first rises through zero at 1.97 eV, but with an ε₂ of 11 that is too damped to count as a plasmon. The lowest zero that is sharp, or has little loss, is the plasmon at 13.49 eV.", "For light polarised across c, the ε₂ of the transitions between bands is already over 1 at 0.3 eV, the lowest energy that is looked at, so no onset is given. A clear window, in which it stays under 1 just above the plasmon, is looked for only where the plasmon lies under 5 eV.", "At 633 nm, by axis, ε is −0.21 + 11i across c and −5.7 + 14i along c. Depending on the polarisation, it reflects 44% across c and 58% along c, a contrast of 14 points.", "The absorption of a small sphere of it in water has no strong, clear peak between 0.5 and 5 eV, but rises to 56 μm² per μm³ by 5 eV. The sphere's plasmon needs ε₁ near −3.5 and a small ε₂.", "From 4.94 eV to 5.84 eV, ε₁ is negative for one polarisation and positive for another, and that is the widest of several such stretches. But to count as hyperbolic it has to be larger in size than ε₂ in both, and no such range is 0.05 eV wide. Within that stretch it comes nearest at 5.22 eV, where ε is 0.70 + 7.1i across c and −0.86 + 8.2i along c."]}, "run_times": {"this_property": ["r²SCAN single point with independent-particle optics (10 atoms, 294 k-points, 147-point k-mesh for the optics, 158 bands, k·p interpolation between the k-points): 86 s on 4 vCPUs (AMD EPYC)."]}}